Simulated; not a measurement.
{"formula": "MnAlSi", "space_group": "I4mm", "property": "point defect", "of": {"defect": "N on Si's site"}, "method": {"name": "HSE06 supercell at one k-point, with the atoms held where r²SCAN left them after a search in PBEsol, and corrected for its size", "program": "VASP 6.6.1, with our DFT code for the band gap and the permittivities, and pydefect 0.10.1 for the correction", "known_error": "Twenty donors' levels were 0.13 eV from measured ones on average, but the eight deeper than 0.1 eV were 0.3 off and the worst 1.2."}, "notes": ["Charges from +1 to −3 were calculated, in a supercell of 60 atoms whose images lie 9.5 Å apart. There, at one mean-value k-point, away from Γ, VASP relaxed 22 defect structures with PBEsol, and then, with r²SCAN, the best at each charge that the defect held. A relaxation stops, often at its first step in the second functional, once it is predicted to gain under 4 meV more in the first or 8 meV in the second, and that gain is counted. One that runs out of steps may have up to 50 meV left. The size correction (after Kumagai and Oba) uses a static permittivity of 37 to 43 by axis.", "Each charge's spin was chosen at a k-point that splits degenerate levels, and in PBEsol unless another came close there, so a higher one may be the true one. Only the nearest neighbours are listed, so longer bonds may be left out.", "The remaining notes are on the crystal's structure and ground state.", "In an intermetallic compound, boride, carbide or silicide of a transition metal, the gap in r²SCAN can be too wide as well as too narrow."], "caution": "Some of these results are doubtful; see the notes after them.", "values": {"host_band_gap_eV": 2.04, "stable_charges": null, "transition_levels": [{"charges": "0/-2", "above_valence_band_eV": null, "below_conduction_band_eV": null}, {"charges": "-2/-3", "above_valence_band_eV": null, "below_conduction_band_eV": null}]}, "structure": {"cell": {"a": 2.998, "c": 7.925}, "sites": [["Mn", "2a", 0, 0, 0], ["Al", "2a", 0, 0, 0.3272], ["Si", "2a", 0, 0, 0.6419]], "relaxed_in": "r²SCAN", "starting_structure": "a calculated one from the Alexandria database"}, "ground_state": {"method": "r²SCAN", "program": "our DFT code", "energy_above_hull_meV_per_atom": 30, "magnetic_order": "none"}, "notes_on_the_results": {"notes": ["VASP then ran HSE06 on five of the defect's structures and on the perfect cell, with the atoms held. Those are the states that were stable in r²SCAN or might become so, and the hybrid hasn't tested any other charge. The valence-band top is the perfect cell's highest level, moved by r²SCAN's step from its k-point to the true top, and the gap of 2.0 eV is HSE06's by our DFT code.", "As the Fermi level rises through the gap, the defect's charge seems to go from 0 to −2, then −3. (0/−2) isn't settled: at a charge of −1, a further hole may well be held like the one before it, but this method can't show by how much. Whatever that state's energy, the charges 0 and −2 cross 0.92 eV above the valence-band top and 1.12 eV below the conduction-band bottom. The charge of 0 may not be stable at all, since the state at a charge of −1 may lie lower. (−2/−3) isn't settled, and came out 1.31 eV above the valence-band top and 0.73 eV below the conduction-band bottom. No positive state was found to be stable in the gap (though the crossing (+1/0) lies only 0.37 eV inside the valence band).", "Counting from the valence-band top, the study from r²SCAN's energies, in the same gap, has (+1/−1) at 0.92 eV; (−1/−2) at 1.13 eV; (−2/−3) at 1.26 eV.", "At a charge of 0, with one unpaired electron, it has 1 Al at 1.97 Å and 4 Mn at 2.08 to 2.11 Å, where Si had 5 Mn at 2.40 to 2.84 Å and 5 Al at 2.49 to 2.58 Å (of which 1 Mn is now 3.62 Å away and 4 Al are now 2.85 Å away), and lies 0.6 Å off the site. At a charge of −2, with one unpaired electron, it has 1 Si at 1.79 Å, 2 Mn at 1.93 Å and 2 Al at 1.95 Å, where Si had 5 Mn at 2.40 to 2.84 Å and 5 Al at 2.49 to 2.58 Å (of which 3 Mn are now 3.29 to 3.62 Å away and 3 Al are now 2.91 to 3.47 Å away), and lies 1.5 Å off the site. At a charge of −3, with two unpaired electrons, it has 1 Si at 1.78 Å, 2 Mn at 1.95 Å and 2 Al at 1.97 Å, where Si had 5 Mn at 2.40 to 2.84 Å and 5 Al at 2.49 to 2.58 Å (of which 3 Mn are now 3.35 to 3.61 Å away and 3 Al are now 2.79 to 3.50 Å away), and lies 1.5 Å off the site.", "At a charge of 0, HSE06 leaves a force of 1.2 eV/Å, net of any in the perfect cell, on an atom, so that state might gain up to some tenths of an eV by relaxing.", "At a charge of 0, −2 and −3 the host's own atoms have taken moments in the hybrid, which the runs without spin lack. That can make it far too stable, so these levels and energies can't be trusted.", "These further numbers aren't settled. By HSE06's own states, at +1, 0, −1, −2 and −3, (−1/−2) lies 0.16 eV inside the valence band.", "The remaining notes are on the crystal's structure and ground state.", "The crystal lies 30 meV per atom above another structure of this formula, one from our own calculations in space group P4/nmm."]}, "run_times": {"this_property": ["Our DFT code, r²SCAN single point (3 atoms, 243 k-points): 5 s on 4 vCPUs (AMD EPYC).", "Our DFT code, HSE06 single point with band energies (3 atoms, 512 k-points, bands at 5 k-points): 7.5 min on 16 vCPUs (AMD EPYC).", "Our DFT code, r²SCAN single point with band energies (3 atoms, 512 k-points, bands at 4 k-points): 5 s on 4 vCPUs (AMD EPYC).", "Our DFT code, r²SCAN DFPT Γ-point phonons, permittivity and Born charges with their ground state (3 atoms, 800 k-points, further k-points of its own for the field's response): 6 s on 16 vCPUs (AMD EPYC).", "pydefect, finite-size charge corrections, 37 runs: 2 to 3 s each on 4 vCPUs, summing to 92 s.", "Its runs, timed or not, include those on the perfect crystal, and the semilocal search for the defect's structures."]}}